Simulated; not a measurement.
{"formula": "AcNiPuS4", "space_group": "P-1", "property": "refractive index and optical absorption", "method": {"name": "r²SCAN by independent particles, moved to HSE06's gap, without excitons, local fields, phonons or spin–orbit coupling", "program": "dft", "known_error": "We have no test on magnets, and in our tests on 54 other crystals with direct gaps over 1.2 eV, it missed the refractive index measured below the gap by 3% on average."}, "notes": ["Spin–orbit coupling, which is left out, splits a partly filled f shell, and may change the gap and this spectrum markedly.", "HSE06 can open a false gap in a magnetic chalcogenide, pnictide or intermetallic compound of V, Cr, Fe, Co or Ni that is really a metal, or make a real gap far too wide: in one of our tests three times the measured one.", "The onsets share the error of HSE06's gap. We have no test on such magnets, and in our tests on four magnetic dioxides of actinides HSE06 missed the measured gap by 0.3 eV on average.", "The remaining notes are on the crystal's structure and ground state.", "A partly filled 5f shell has several states in r²SCAN, and a calculation can end in one that is up to 0.1 eV per atom above the lowest, with another gap and another ranking of the magnetic orders. An order of the 5f electrons can distort a crystal far more here than it really does: in our tests it strained a cubic one by 3.5%.", "r²SCAN puts the filled 5f levels of plutonium too high and the empty ones too low, so the real gap may be much wider than r²SCAN's.", "r²SCAN can choose the wrong magnetic order, or give one to a crystal that really has none."], "caution": "Some of these results are doubtful; see the notes after them.", "values": {"refractive_index_at_long_wavelengths": 3.19, "electronic_permittivity": 10.2, "refractive_index_at_589_nm": 3.07, "refractive_index_at_589_nm_by_polarisation": {"at 17° from b": 2.0, "at 10° from c": 3.28, "at 14° from a": 3.98}, "birefringence_at_long_wavelengths": 0.479, "birefringence_at_589_nm": 1.984, "abbe_number": null, "onset_of_direct_absorption_at_1_per_μm_eV": 1.31, "onset_above_band_gap_eV": 0.15, "onset_of_direct_absorption_at_10_per_μm_eV": 1.43, "direct_absorption_at_589_nm_per_μm": 35, "efficiency_of_an_ideal_solar_cell_0.5_μm_thick_by_direct_absorption_percent": 28.1}, "structure": {"cell": {"a": 6.243, "b": 6.446, "c": 8.177, "alpha": 71.98, "beta": 89.82, "gamma": 87.17}, "sites": [["Ni", "2i", 0.2491, 0.2433, 0.1787], ["Ac", "2i", 0.2492, 0.7453, 0.5628], ["Pu", "2i", 0.2825, 0.763, 0.0566], ["S", "2i", 0.0001, 0.0019, 0.7724], ["S", "2i", 0.2452, 0.424, 0.372], ["S", "2i", 0.2657, 0.4308, 0.905], ["S", "2i", 0.4882, 0.0157, 0.7547]], "relaxed_in": "r²SCAN", "starting_structure": "a calculated one from the Alexandria database"}, "ground_state": {"method": "r²SCAN", "program": "dft", "energy_above_hull_meV_per_atom": 70, "magnetic_order": "antiferromagnetic"}, "notes_on_the_results": {"notes": ["Every transition is moved up by 1.01 eV, which makes the least direct gap 1.31 eV, as in HSE06. The band gap in HSE06 is 1.16 eV, and without phonons nothing is absorbed between the two.", "The transition across r²SCAN's least direct gap is weak: its Kane energy 2|p|²/m is 0.06 eV, as a mean over polarisations. No transition at that point up to 3.0 eV higher has a mean Kane energy of 1 eV.", "Some polarisation reaches 1 per μm at 1.31 eV, and at 1.44 eV all of them do, a spread of 0.13 eV. The first polarisation lies at 21° from b and the last at 11° from a, 90° apart.", "Up to 8 eV, the mean ε₂, smoothed by 0.1 eV, has peaks of 9.7 at 2.0 eV and 9.2 at 2.5 eV.", "Light of 589 nm lies above the direct gap, so the index there is the real part of a complex one, which we haven't tested and which can change fast with the wavelength. The mean index doesn't rise from 656 nm to 486, where it is 3.44 and 2.32, so it has no Abbe number.", "Sunlight (AM1.5G) offers 41.9 mA/cm² above the band gap of 1.16 eV, of which a film 500 nm thick on a mirror, with no reflection at its front, absorbs 35.4 by direct transitions. With only the radiative loss of a perfect absorber with that gap, a film's efficiency would be 28.1%. That is as uncertain as the absorption near the edge.", "The shift exceeds the gap that it corrects, so the strength of the absorption near the edge is uncertain. Where that absorption is strong, the index is uncertain too, even at long wavelengths. In a magnet one shift for all transitions is crude, and those within an ion's own shell, which colour many such crystals, are missing. With Pu, spin–orbit coupling could lower the edge by anything from almost nothing to about 1.2 eV, and no value from this spectrum is corrected for that. If p, d or f levels of Pu form a band edge, spin–orbit coupling mixes them, which can brighten a weak or forbidden transition, though not one that parity forbids, and can shrink the spread between polarisations. r²SCAN misplaces the f levels of Pu, so the transitions from or to them are unreliable.", "The remaining notes are on the crystal's structure and ground state.", "The crystal's relaxation began in space group P2_1/m with 14 atoms in the primitive cell, and didn't keep that symmetry.", "The ground state's moments on plutonium are the spins alone, without the orbital moments that spin–orbit coupling brings. The real moments on plutonium, and their order, may be quite different, or they may vanish.", "The ground state's band edges weren't searched for again with spin–orbit coupling, so its gap with that may be too wide."]}, "run_times": {"this_property": ["HSE06 single point with band energies, 2 runs (28 atoms, 8 k-points, bands at 3 k-points, spin-polarised): 31 to 32 min each on 32 vCPUs (Intel Xeon).", "PBEsol+U single point, with its SCF unconverged, 2 runs (28 atoms, 6 k-points, spin-polarised): 7.3 to 16 min each on 4 vCPUs (Intel Xeon).", "PBEsol+U single point (28 atoms, 6 k-points, spin-polarised): 3.0 min on 16 vCPUs (Intel Xeon).", "PBEsol+U single point (28 atoms, 6 k-points, spin-polarised): 70 s on 4 vCPUs (Intel Xeon).", "PBEsol+U search for the lowest filling of the orbitals (28 atoms, 6 k-points, spin-polarised, light settings): 19 min on 4 vCPUs (Intel Xeon).", "r²SCAN single point with independent-particle optics, with its SCF unconverged, 2 runs (28 atoms, 96 k-points, spin-polarised): 23 min (1 k-point for the optics, 151 empty bands) and 31 min (233 empty bands) on 16 vCPUs (Intel Xeon).", "r²SCAN single point with independent-particle optics (28 atoms, 96 k-points, 233 empty bands, k·p interpolation between the k-points, spin-polarised): 3.9 h on 16 vCPUs (Intel Xeon).", "r²SCAN single point with independent-particle optics (28 atoms, 96 k-points, 1 k-point for the optics, 151 empty bands, spin-polarised): 21 min on 32 vCPUs (Intel Xeon).", "Together these used 126 vCPU-hours."]}}